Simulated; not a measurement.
{"formula": "ScAsO4", "space_group": "I4_1/amd", "property": "point defect", "of": {"defect": "Zr on Sc's site"}, "method": {"name": "HSE06 supercell at one k-point, with the atoms held where r²SCAN left them after a search in PBEsol, and corrected for its size", "program": "VASP 6.6.1, with our DFT code for the band gap and the permittivities, and pydefect 0.10.1 for the correction", "known_error": "Twenty donors' levels were 0.13 eV from measured ones on average, but the eight deeper than 0.1 eV were 0.3 off and the worst 1.2."}, "notes": ["Charges from +1 to −1 were calculated, in a supercell of 72 atoms whose images lie 9.5 Å apart. There, at one mean-value k-point, away from Γ, VASP relaxed eleven defect structures with PBEsol, and then, with r²SCAN, the best at each charge that the defect held. A relaxation stops, often at its first step in the second functional, once it is predicted to gain under 4 meV more in the first or 8 meV in the second, and that gain is counted. One that runs out of steps may have up to 50 meV left. The size correction (after Kumagai and Oba) uses a static permittivity of 11.9 to 14.4 by axis.", "VASP then ran HSE06 on four of the defect's structures and on the perfect cell, with the atoms held. Those are the states that were stable in r²SCAN or might become so, with any other spin that lay lowest in PBEsol but that neither of the two could hold, and the hybrid hasn't tested any other charge. The valence-band top is the perfect cell's highest level, moved by r²SCAN's step from its k-point to the true top, and the gap of 6.0 eV is HSE06's by our DFT code.", "Where Zr has a partly filled d or f shell, its levels are less sure, since its structures and spins come from semilocal functionals, and a hybrid too can misplace such a shell.", "Each charge's spin was chosen at a k-point that splits degenerate levels, and in PBEsol unless another came close there, so a higher one may be the true one. Only the nearest neighbours are listed, so longer bonds may be left out.", "The remaining notes are on the crystal's structure and ground state.", "The gap in r²SCAN is typically 20 to 30% too narrow, by our tests."], "caution": "Some of these results are doubtful; see the notes after them.", "structure": {"origin_choice": 2, "cell": {"a": 6.725, "c": 6.119}, "sites": [["Sc", "4a", 0, 0.75, 0.125], ["As", "4b", 0, 0.25, 0.375], ["O", "16h", 0, 0.0631, 0.1918]], "relaxed_in": "r²SCAN", "starting_structure": "a calculated one from the Materials Project"}, "values": {"host_band_gap_eV": 6.0, "stable_charges": null, "transition_levels": [{"charges": "+1/-1", "above_valence_band_eV": null, "below_conduction_band_eV": null}]}, "ground_state": {"method": "r²SCAN", "program": "our DFT code", "energy_above_hull_meV_per_atom": 0, "magnetic_order": "none"}, "notes_on_the_results": {"notes": ["The study in r²SCAN has these doubts. At a charge of −1, but for the move of the conduction-band bottom to HSE06's, electrons are bound hardly more deeply than in the perfect crystal, if at all, and may lie on the host. So that charge isn't counted. Whether a charge more negative than +1 is stable isn't known, since that turns on an energy that this method can't give. The hybrid ran only on its structures, so a level beside a charge of −1 isn't settled here either.", "As the Fermi level rises through the gap, the defect's charge seems to go from +1 to −1. (+1/−1) isn't settled, and came out 4.78 eV above the valence-band top and 1.22 eV below the conduction-band bottom. It takes more than one electron at once (negative U), and there the charge 0 lies 0.43 eV higher.", "Counting from the valence-band top, the study from r²SCAN's energies, in the same gap, has (+1/−1) at 4.64 eV. Not all of that study's levels are settled.", "At a charge of +1, it has 8 O at 2.13 to 2.28 Å, where Sc had 8 O at 2.15 to 2.31 Å. At a charge of −1, it has 8 O at 1.99 to 2.37 Å, where Sc had 8 O at 2.15 to 2.31 Å.", "HSE06 often makes so wide a gap too narrow, by a few tenths of an eV or, in the widest, by over 2 eV, so levels may lie further from one edge or both than is given, and one just inside the true gap may be missed."]}, "run_times": {"this_property": ["Our DFT code, r²SCAN single point (12 atoms, 4×4×4 k-mesh): 9 s on 4 vCPUs (Intel Xeon Platinum 8488C).", "Our DFT code, HSE06 single point with band energies (12 atoms, 32 k-points, bands at 1 k-point): 15 s on 16 vCPUs (AMD EPYC).", "Our DFT code, r²SCAN single point with band energies (12 atoms, 5×5×5 k-mesh, bands at 4 k-points): 7 s on 4 vCPUs (AMD EPYC).", "Our DFT code, r²SCAN DFPT Γ-point phonons, permittivity and Born charges with their ground state (12 atoms, 4×4×4 k-mesh, further k-points of its own for the field's response): 42 s on 4 vCPUs (Intel Xeon 6975P-C).", "pydefect, finite-size charge corrections, 20 runs: 2 to 3 s each on 4 vCPUs, summing to 42 s.", "Its runs, timed or not, include those on the perfect crystal, and the semilocal search for the defect's structures."]}}